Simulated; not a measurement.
{"formula": "K2BaSn2S4", "space_group": "C2/m", "property": "spin–orbit splittings at the band edges", "method": {"name": "r²SCAN with spin–orbit coupling", "program": "dft", "known_error": "In our tests on 11 semiconductors with no atom heavier than tellurium, r²SCAN's split-off energies were typically 5% under the measured ones (in Carrier and Wei, arXiv:cond-mat/0403409), while its gaps are usually too narrow, and its spin splittings have had only one test against measurement (Sakano et al., arXiv:1205.3005)."}, "notes": ["The bands, and so the gap, were made self-consistent with spin–orbit coupling, with no atom moved.", "The crystal has an inversion, which with time reversal keeps every level twofold, so no band's spins are split.", "Coordinates of k are in the reciprocal axes of the conventional cell."], "caution": "The crystal's structure or ground state is in some doubt; see the notes after the results.", "values": {"r²SCAN_gap_without_the_coupling_eV": 1.05, "r²SCAN_gap_with_the_coupling_eV": 1.02, "valence_top_at": "near k = (0.01, 0.14, 0.49)", "conduction_bottom_at": "Γ", "valence_spin_splitting_meV": 0, "valence_spin_splitting_coefficient_α_eV_Å": 0, "conduction_spin_splitting_meV": 0, "conduction_spin_splitting_coefficient_α_eV_Å": 0}, "structure": {"cell": {"a": 17.812, "b": 4.106, "c": 8.221, "beta": 118.1}, "sites": [["K", "4i", 0.1132, 0, 0.5425], ["Ba", "2a", 0, 0, 0], ["Sn", "4i", 0.3012, 0, 0.9394], ["S", "4i", 0.1916, 0, 0.2593], ["S", "4i", 0.4461, 0, 0.2167]], "relaxed_in": "r²SCAN+rVV10", "starting_structure": "a calculated one from the Alexandria database"}, "ground_state": {"method": "r²SCAN+rVV10", "program": "dft", "energy_above_hull_meV_per_atom": 81, "magnetic_order": "none"}, "notes_on_the_results": {"notes": ["Without the coupling, neither edge is a threefold level that lies clear of the other bands, so no split-off energy is given.", "The remaining notes are on the crystal's structure and ground state.", "The crystal's relaxation moved far from the starting structure.", "At its size, the gap in r²SCAN+rVV10 is typically 20 to 40% too narrow, by our tests, and can be under half the real one."]}, "run_times": {"this_property": ["r²SCAN single point, 2 runs (9 atoms): 11 s (40 k-points) and 20 s (135 k-points) on 4 vCPUs (Intel Xeon).", "r²SCAN single point with band energies, 4 runs (9 atoms, 40 k-points): from 6 s (bands at 20 k-points) to 27 s (bands at 86 k-points) on 4 vCPUs (Intel Xeon), summing to 58 s.", "r²SCAN+SOC single point with band energies (9 atoms, 40 k-points, with a search for the band edges over many further k-points): 14 s on 16 vCPUs (Intel Xeon).", "Together these used 9.7 vCPU-minutes."]}}